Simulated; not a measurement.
{"formula": "Ca3OsO6", "space_group": "P2_1/c", "property": "magnetic ordering temperature, exchange couplings and magnons", "method": {"name": "r²SCAN fit to collinear orders' energies, with a classical Monte Carlo", "program": "The DFT code and UppASD 6.0.2", "known_error": "On insulators in our tests, it came within a quarter of the measured ordering temperature for 8 of 17, and was mostly too high."}, "notes": ["These values belong to the calculated collinear order, which may well not be the real one, and another order would have others.", "The couplings are from the energies of collinear orders, with the relaxed crystal held. 17 runs were made, in cells of up to 40 atoms. The k-meshes have 36 to 72 points.", "The Curie–Weiss temperature is much rougher than an ordering temperature, and can have the wrong sign where couplings compete.", "With the same couplings, quantum spins S would have mean-field and Curie–Weiss temperatures (S + 1)/S times as large as these classical ones.", "The values leave out spin–orbit coupling.", "The remaining notes are on the crystal's structure and ground state.", "The measured crystal that matches it was made under high pressure, and may be only metastable at normal pressure.", "The magnetic orders were compared without spin–orbit coupling, which is strong on Os, and can change which is lowest.", "r²SCAN can choose the wrong magnetic order, or give one to a crystal that really has none."], "caution": "Some of these results are doubtful; see the notes after them.", "values": {"neel_temperature_K": null}, "structure": {"cell": {"a": 5.531, "b": 5.797, "c": 9.658, "beta": 124.6}, "sites": [["Ca", "2a", 0, 0, 0], ["Ca", "4e", 0.2249, 0.0614, 0.7447], ["Os", "2d", 0.5, 0, 0.5], ["O", "4e", 0.1603, 0.1811, 0.4434], ["O", "4e", 0.2654, 0.7261, 0.4321], ["O", "4e", 0.3889, 0.0478, 0.2745]], "relaxed_in": "r²SCAN", "starting_structure": "a measured one from the Crystallography Open Database"}, "ground_state": {"method": "r²SCAN", "program": "dft", "energy_above_hull_meV_per_atom": 0, "magnetic_order": "antiferromagnetic"}, "notes_on_the_results": {"notes": ["The fit is too poor for any of the figures below to be given as a value. Such a misfit comes from couplings of more than two spins, from orbitals that are filled differently in different orders, or from longer couplings than could be fitted.", "They are fitted to E = −Σ J e·e over pairs of unit vectors, so a positive J favours parallel spins. There are 6 couplings, out to 8.0 Å, which take in those of longer bonds. Of the couplings, 3 are too small to tell from none, and taken as none. The fit misses the energies by 2.2 meV per spin, where those energies span 32 meV per spin. The spins are Os 2.0 μB, by the orders' net moments.", "The chief couplings in meV, each with the first atom's number of such neighbours and how their spins lie: Os–Os +1.28 (4 at 5.63 Å, opposed), +6.11 (4 at 5.65 Å, parallel), −1.93 (2 at 8.01 Å, opposed).", "All of one atom's couplings add up to: Os +23.2 meV. In such a sum each counts as positive where it favours this order. In the model, parallel spins lie 1.3 meV per spin below this order, with the structure held.", "Cooled in UppASD, the model ends in another collinear order, 1.3 meV per spin below this order. That gain is 9.9% of the cooled state's energy. In that state the Os–Os pairs at 5.63 Å that are opposed in this order have a mean cosine of +1.00, and the Os–Os pairs at 8.01 Å that are opposed in this order have a mean cosine of +1.00. The gain is under twice what the fit misses its own energies by, so it doesn't show which state is really lower.", "In a classical Monte Carlo (UppASD) the cooled state orders at 57 K, against 100 K in mean field. That state isn't the collinear order that was calculated. The Curie–Weiss temperature is +100 K.", "The remaining notes are on the crystal's structure and ground state.", "The ground state's band edges weren't searched for again with spin–orbit coupling, so its gap with that may be too wide.", "Without a U, the gap in r²SCAN of a compound with moments on an open d shell can be several times too narrow."]}, "run_times": {"this_property": ["r²SCAN single point, 17 runs (spin-polarised): from 12 s (20 atoms, 72 k-points) to 31 s (40 atoms, 36 k-points) on 16 vCPUs (AMD EPYC), summing to 5.8 min.", "UppASD, classical Heisenberg Monte Carlo temperature scan with the model's ground state (4 spins and 20 couplings per cell, supercells of some thousands of spins): 19 s on 16 vCPUs (Intel Xeon).", "Together these used 98 vCPU-minutes."]}}